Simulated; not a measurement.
{"formula": "EuRu2Ge2", "space_group": "I4/mmm", "property": "magnetic ground state among collinear orders", "method": {"name": "r²SCAN", "program": "dft", "known_error": "On compounds whose moments are Eu's in our tests, it told rightly whether a magnet has a net moment or is an antiferromagnet in 40 of 65, gave a net moment to 25 of the 51 antiferromagnets, and gave moments to all 6 that have no magnetic order. Its competing phases and elements may have used one too. Put on one zero, their energies agreed within 0.13 meV per atom in nine of ten, but about one magnetic run in fifty ended in another state."}, "notes": ["The moments are spins alone, and a site's is that within a sphere whose radius is about 0.4 of its atom's shortest bond.", "The polarisation is averaged over about 0.1 eV.", "Eu's filled 4f levels lie too high, and can add states of one spin at the Fermi level, so the polarisation may be far too large.", "r²SCAN puts Eu's filled 4f levels too high, which narrows the gap of a compound of divalent Eu or closes it, and its volume can be 5% too small.", "r²SCAN can choose the wrong magnetic order in a metal."], "caution": "Some of these results are doubtful; see the notes after them.", "structure": {"cell": {"a": 4.282, "c": 10.095}, "sites": [["Eu", "2a", 0, 0, 0], ["Ru", "4d", 0, 0.5, 0.25], ["Ge", "4e", 0, 0, 0.3633]], "relaxed_in": "r²SCAN", "starting_structure": "a calculated one from the Materials Project"}, "values": {"magnetic_order": "ferromagnetic", "kind_of_order_is_decided_in_this_method": true, "net_moment_μB_per_formula_unit": 6.94, "magnetisation_T": 0.87, "site_moments_μB": {"Eu": 6.75, "Ru": -0.03}, "spin_polarisation_at_fermi_level_percent": 50, "list_of_orders": [{"order": "parallel spins", "energy_meV_per_magnetic_atom": 0}, {"order": "spins opposed in 1/4 of the Eu–Eu pairs at 4.28 Å and 1/4 at 5.89 Å", "energy_meV_per_magnetic_atom": 14.8}, {"order": "spins opposed in half of the Eu–Eu pairs at 4.28 Å and half at 5.89 Å", "energy_meV_per_magnetic_atom": 15.6}, {"order": "spins opposed in all of the Eu–Eu pairs at 4.28 Å and half at 5.89 Å", "energy_meV_per_magnetic_atom": 18.4}]}, "ground_state": {"method": "r²SCAN", "program": "dft", "energy_above_hull_meV_per_atom": 0}, "notes_on_the_results": {"notes": ["By their coarse meshes of k-points, the list's energies can be several meV off.", "This is the lowest state found from five collinear starts. The list's distances and energies, per Eu, are from rougher runs with fewer k-points, on the structure relaxed from parallel spins. With the two compared states relaxed and with the full k-points, the best other state of short period lies 15.8 meV per Eu higher. An order that turns over less often, as with two layers up and two down, lies closer to parallel spins, at +14.8 meV per Eu in the rougher runs, but isn't counted as the best other state. The list leaves out further states, from +30 up."]}}